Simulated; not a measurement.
{"material": "amorphous SiO₂/largely crystalline HfO₂ with an oxide layer of 75% Ca and 25% Nb", "family": "dipole layers between amorphous silica and largely crystalline hafnia", "design": {"dopant": "Nb", "codopant": "Ca", "share": 75}, "added_cations_1e14_per_cm2": {"Ca": 5.44, "Nb": 1.81}, "method": "Learned potentials made this structure. NEP89 quenched the two films, and PET-MAD relaxed them, and then, with every mass set to 25 u, melted the middle of the stack at 5000 K, held it at 3200 K for 4.5 ps, cooled it to 1400 K in 9 ps and then to 100 K, and relaxed it. r²SCAN at 500 eV (PAW, Γ point, dipole correction) then relaxed it for up to 12 steps, towards 0.12 eV/Å. Atoms tagged 0 stayed where the potentials put them, and those tagged 2 moved as one body. The undoped stacks' and crystalline oxides' values were calculated beforehand in the DFT code, with the same PAW files. A threshold shift is the vacuum step of a blank, which is the same stack with a layer of HfO₂, less this stack's.", "check_against_measurements": "This method missed its check: for six elements, differences between mean shifts were 0.32 V off, where 0.25 was allowed and predicting no change gives 0.44. That supports a large change's direction, and not its size. The other quantities are unchecked. No measured shift was compared for Ca. No measured shift was compared for Nb.", "limits": "There is no silicon channel, gate metal or fixed charge, and the layer was put at the interface by hand. The potentials have no explicit long-range electrostatics. PET-MAD's energies favour large dipoles more than r²SCAN's do, so it probably exaggerates differences between layers. The slab's free faces can set its gap. The melt's height is fixed by an assumed volume for each oxide, which the added thickness mostly repeats.", "note": "This is one small glass. Its step scatters from glass to glass by 0.6 to 1.2 V, depending on the layer, so only the mean of many is a prediction. A state's shares are as the DFT code divides it among the atoms, and another division would give other shares.", "zero_of_the_shifts": "The blank only adds HfO₂ to HfO₂, which should shift nothing, yet its vacuum step lies 0.26 ± 0.05 V from that of the stack with no layer, for an unknown cause. So the zero of these shifts is unsure by about that much, and those from the blank were mostly more negative than the measured ones.", "threshold_shift_of_all_cells_V": {"mean": -0.777, "standard_error": 0.077, "cells": 128, "mean_from_the_stack_with_no_layer": -0.513}, "r2SCAN": {"vacuum_step_hafnia_less_silica_eV": -0.44, "slab_gap_eV": 3.494, "highest_filled_state_shares": {"Si": 0.0, "O": 0.95, "Hf": 0.05, "Nb": 0.0, "Ca": 0.0}, "lowest_empty_state_shares": {"Si": 0.0, "O": 0.33, "Hf": 0.06, "Nb": 0.61, "Ca": 0.01}, "threshold_shift_V": -1.492, "largest_force_left_eV_per_angstrom": 0.109, "dopants": {"Ca": {"effective_coordination_number": 4.86, "oxygen_bond_angstrom": 2.365, "share_of_its_oxygens_on_Si": 0.24, "share_of_its_oxygens_on_Hf": 0.76}, "Nb": {"effective_coordination_number": 4.89, "oxygen_bond_angstrom": 1.932, "share_of_its_oxygens_on_Si": 0.1, "share_of_its_oxygens_on_Hf": 0.7}}, "Si_O_Si_bridges": 46, "oxygens_on_one_Si": 4, "O_O_bonds": 0}, "structure_from_the_learned_potentials": {"cell_angstrom": [10.5, 10.5, 29.0], "elements": "Si O O O O Si Si O O O Si O Si O O Si Si O Si Si O O O O O O O Si O O Si O O O O O O O Si O Si Si O O Si O Si O O O O Si O O O O Si O O O Si O O Si O O Si O O Si Si Si O Hf Hf O O O O O O O O Hf O Hf O O O O O Hf O Hf O Hf O O O O O Hf Hf O O Hf Hf O O O O O Hf Hf O O O O Hf Hf O O O O Hf Hf O O O O Hf Hf O O Hf Hf O Hf Hf O O O Hf O Nb Ca O Ca Ca O O Ca O O Ca O O Ca Nb O O O O", "tags": "0000010110110111001010101011001011000011011001010110110111100001101001002212221211111122212121211221211122121112221111221221121112222221122122111111111111111111111", "positions_angstrom": [[2.89, 8.423, 6.047], [7.888, 6.806, 6.395], [8.286, 2.009, 7.374], [9.665, 8.575, 5.899], [4.387, 8.602, 5.472], [9.069, 2.199, 12.568], [6.776, 9.222, 8.928], [4.115, 3.332, 10.08], [0.693, 4.939, 13.421], [8.072, 8.752, 8.065], [0.418, 9.498, 12.796], [10.397, 5.359, 10.83], [1.938, 3.24, 7.114], [7.323, 10.495, 9.811], [8.258, 6.16, 13.11], [8.964, 5.758, 10.188], [1.843, 8.073, 8.588], [3.144, 2.26, 6.634], [8.441, 7.564, 12.277], [1.388, 6.0, 6.589], [6.219, 2.147, 10.785], [4.971, 0.527, 5.882], [1.822, 8.717, 12.575], [1.742, 9.541, 5.69], [7.728, 4.931, 10.893], [8.966, 5.626, 8.583], [8.71, 7.297, 10.702], [7.468, 4.822, 12.504], [0.643, 9.047, 8.047], [0.4, 2.81, 6.81], [0.312, 1.219, 10.438], [2.182, 4.626, 6.351], [4.265, 7.995, 11.906], [8.261, 3.522, 13.039], [7.006, 9.18, 5.637], [5.868, 2.868, 6.326], [1.496, 6.551, 8.12], [10.315, 5.756, 6.291], [2.681, 7.817, 11.583], [6.099, 8.251, 10.048], [8.16, 8.385, 6.47], [6.82, 0.722, 11.183], [7.956, 0.999, 12.309], [10.125, 0.452, 6.419], [8.85, 5.644, 6.96], [1.923, 1.552, 10.408], [0.329, 9.528, 6.509], [2.261, 8.293, 10.097], [4.987, 1.571, 8.386], [9.893, 2.367, 11.166], [2.258, 6.29, 11.74], [9.874, 1.693, 7.391], [0.162, 10.413, 11.426], [5.645, 10.262, 11.783], [2.157, 7.042, 5.612], [6.95, 8.218, 12.545], [5.693, 8.648, 11.572], [1.936, 3.818, 11.438], [9.637, 8.451, 12.879], [5.635, 9.435, 7.802], [4.702, 1.822, 6.793], [6.578, 3.609, 8.688], [3.113, 8.473, 7.664], [1.11, 5.153, 11.904], [10.109, 1.922, 13.735], [1.97, 3.516, 8.699], [2.523, 3.055, 10.14], [10.328, 1.296, 8.876], [8.047, 4.34, 6.496], [5.472, 2.698, 9.474], [7.188, 3.207, 7.218], [5.518, 9.542, 6.188], [3.549, 2.154, 21.701], [0.048, 0.683, 23.094], [9.946, 0.842, 15.521], [7.045, 2.153, 21.705], [5.294, 4.64, 23.47], [5.3, 7.082, 23.521], [1.768, 3.567, 19.81], [5.301, 9.89, 23.467], [8.469, 10.08, 15.27], [7.375, 8.689, 17.73], [0.4, 6.198, 17.768], [3.656, 10.114, 19.342], [8.622, 2.326, 16.063], [0.087, 4.77, 19.365], [0.046, 4.681, 21.513], [0.043, 7.404, 21.708], [0.054, 9.932, 21.509], [8.721, 0.761, 19.603], [1.801, 9.887, 23.465], [4.324, 7.382, 16.362], [3.546, 4.682, 21.515], [3.587, 4.922, 19.355], [0.047, 2.156, 21.707], [6.954, 4.947, 19.49], [6.923, 1.026, 17.777], [3.547, 7.402, 21.711], [8.795, 4.641, 23.469], [8.679, 5.99, 19.211], [7.051, 7.4, 21.702], [1.838, 2.19, 17.884], [8.992, 7.51, 17.943], [8.866, 8.74, 19.843], [1.801, 1.829, 23.517], [3.55, 0.683, 23.092], [5.251, 2.282, 18.16], [8.793, 7.085, 23.528], [10.229, 0.808, 17.607], [5.158, 9.097, 15.682], [8.868, 3.525, 19.862], [3.553, 9.927, 21.51], [7.047, 5.934, 23.098], [8.795, 3.271, 21.996], [5.26, 3.512, 19.859], [8.587, 6.577, 16.252], [1.798, 8.772, 19.908], [7.065, 3.672, 17.95], [7.046, 0.685, 23.096], [8.796, 8.52, 21.993], [5.285, 8.866, 19.843], [1.794, 4.637, 23.469], [8.801, 9.894, 23.461], [3.218, 8.752, 17.811], [8.717, 2.229, 18.155], [1.796, 8.518, 21.993], [2.664, 7.654, 15.403], [5.273, 0.85, 19.606], [5.337, 5.97, 19.172], [5.295, 1.834, 23.523], [5.296, 3.273, 21.996], [5.3, 8.519, 21.994], [1.791, 7.079, 23.523], [7.048, 9.93, 21.512], [0.042, 5.933, 23.099], [6.998, 9.974, 19.3], [3.501, 3.463, 17.923], [1.798, 3.271, 21.993], [3.544, 5.932, 23.1], [5.583, 2.925, 15.862], [8.795, 1.833, 23.523], [7.048, 4.678, 21.514], [10.458, 10.154, 19.368], [1.832, 6.135, 19.848], [4.689, 3.95, 14.538], [6.617, 0.728, 15.577], [0.06, 3.395, 17.881], [1.264, 5.96, 15.399], [2.825, 10.02, 15.721], [0.687, 10.141, 14.241], [1.765, 0.75, 19.313], [7.557, 4.568, 15.876], [3.131, 6.202, 17.715], [3.714, 0.93, 17.6], [1.768, 2.858, 13.92], [5.589, 6.015, 15.633], [3.026, 4.558, 15.029], [7.245, 8.09, 15.289], [1.799, 7.444, 18.453], [0.233, 8.681, 17.897], [6.008, 4.708, 13.162], [4.028, 2.566, 13.6], [1.55, 1.654, 15.934]]}, "structure_after_r2SCAN": {"cell_angstrom": [10.5, 10.5, 29.0], "elements": "Si O O O O Si Si O O O Si O Si O O Si Si O Si Si O O O O O O O Si O O Si O O O O O O O Si O Si Si O O Si O Si O O O O Si O O O O Si O O O Si O O Si O O Si O O Si Si Si O Hf Hf O O O O O O O O Hf O Hf O O O O O Hf O Hf O Hf O O O O O Hf Hf O O Hf Hf O O O O O Hf Hf O O O O Hf Hf O O O O Hf Hf O O O O Hf Hf O O Hf Hf O Hf Hf O O O Hf O Nb Ca O Ca Ca O O Ca O O Ca O O Ca Nb O O O O", "tags": "0000010110110111001010101011001011000011011001010110110111100001101001002212221211111122212121211221211122121112221111221221121112222221122122111111111111111111111", "positions_angstrom": [[2.89, 8.423, 6.047], [7.888, 6.806, 6.395], [8.286, 2.009, 7.374], [9.665, 8.575, 5.899], [4.387, 8.602, 5.472], [9.067, 2.248, 12.495], [6.776, 9.222, 8.928], [4.116, 3.357, 10.058], [0.615, 4.95, 13.35], [8.072, 8.752, 8.065], [0.422, 9.523, 12.745], [10.438, 5.424, 10.759], [1.938, 3.24, 7.114], [7.317, 10.501, 9.799], [8.288, 6.15, 13.033], [8.984, 5.793, 10.167], [1.843, 8.073, 8.588], [3.144, 2.26, 6.634], [8.465, 7.571, 12.245], [1.388, 6.0, 6.589], [6.203, 2.143, 10.777], [4.971, 0.527, 5.882], [1.844, 8.789, 12.519], [1.742, 9.541, 5.69], [7.756, 4.936, 10.821], [8.966, 5.626, 8.583], [8.713, 7.332, 10.663], [7.455, 4.844, 12.416], [0.643, 9.047, 8.047], [0.4, 2.81, 6.81], [0.307, 1.248, 10.427], [2.182, 4.626, 6.351], [4.282, 7.996, 11.907], [8.218, 3.536, 12.983], [7.006, 9.18, 5.637], [5.868, 2.868, 6.326], [1.496, 6.551, 8.12], [10.315, 5.756, 6.291], [2.699, 7.834, 11.582], [6.098, 8.253, 10.044], [8.16, 8.385, 6.47], [6.822, 0.729, 11.172], [7.969, 1.024, 12.277], [10.125, 0.452, 6.419], [8.85, 5.644, 6.96], [1.92, 1.574, 10.424], [0.329, 9.528, 6.509], [2.286, 8.278, 10.085], [4.987, 1.571, 8.386], [9.86, 2.417, 11.08], [2.263, 6.318, 11.775], [9.874, 1.693, 7.391], [0.131, 10.432, 11.384], [5.659, 10.264, 11.786], [2.157, 7.042, 5.612], [6.98, 8.228, 12.522], [5.706, 8.65, 11.572], [1.933, 3.864, 11.404], [9.672, 8.443, 12.841], [5.635, 9.435, 7.802], [4.702, 1.822, 6.793], [6.578, 3.609, 8.688], [3.113, 8.473, 7.664], [1.102, 5.192, 11.867], [10.172, 1.979, 13.593], [1.97, 3.516, 8.699], [2.529, 3.069, 10.139], [10.328, 1.296, 8.876], [8.047, 4.34, 6.496], [5.468, 2.705, 9.47], [7.188, 3.207, 7.218], [5.518, 9.542, 6.188], [3.583, 2.261, 21.466], [0.082, 0.791, 22.859], [9.957, 0.925, 15.378], [7.078, 2.261, 21.47], [5.328, 4.748, 23.235], [5.333, 7.19, 23.286], [1.803, 3.666, 19.568], [5.334, 9.998, 23.232], [8.46, 10.205, 15.064], [7.415, 8.796, 17.51], [0.409, 6.297, 17.567], [3.701, 10.21, 19.114], [8.638, 2.428, 15.851], [0.109, 4.866, 19.14], [0.079, 4.789, 21.278], [0.077, 7.512, 21.473], [0.088, 10.04, 21.274], [8.741, 0.87, 19.408], [1.835, 9.995, 23.23], [4.278, 7.431, 16.105], [3.58, 4.79, 21.28], [3.623, 5.029, 19.128], [0.08, 2.264, 21.472], [6.976, 5.052, 19.264], [6.956, 1.123, 17.55], [3.581, 7.51, 21.476], [8.828, 4.748, 23.234], [8.71, 6.094, 19.015], [7.085, 7.508, 21.467], [1.889, 2.297, 17.704], [9.026, 7.604, 17.75], [8.908, 8.84, 19.606], [1.835, 1.937, 23.282], [3.583, 0.791, 22.857], [5.287, 2.385, 17.942], [8.827, 7.193, 23.293], [10.224, 0.895, 17.422], [5.125, 9.134, 15.439], [8.902, 3.628, 19.63], [3.587, 10.035, 21.275], [7.081, 6.042, 22.862], [8.829, 3.378, 21.761], [5.302, 3.63, 19.628], [8.583, 6.671, 16.066], [1.833, 8.873, 19.672], [7.108, 3.775, 17.728], [7.08, 0.793, 22.861], [8.83, 8.628, 21.758], [5.32, 8.968, 19.602], [1.828, 4.745, 23.234], [8.835, 10.001, 23.226], [3.259, 8.829, 17.588], [8.731, 2.331, 17.959], [1.83, 8.626, 21.758], [2.592, 7.718, 15.219], [5.307, 0.957, 19.386], [5.372, 6.077, 18.901], [5.328, 1.942, 23.288], [5.33, 3.38, 21.76], [5.334, 8.626, 21.759], [1.824, 7.187, 23.288], [7.081, 10.038, 21.277], [0.076, 6.041, 22.864], [7.024, 10.087, 19.073], [3.544, 3.564, 17.706], [1.831, 3.379, 21.758], [3.578, 6.04, 22.866], [5.59, 3.02, 15.706], [8.829, 1.941, 23.288], [7.082, 4.786, 21.279], [10.48, 10.255, 19.154], [1.857, 6.241, 19.628], [4.676, 4.096, 14.429], [6.648, 0.911, 15.332], [0.093, 3.494, 17.652], [1.177, 6.019, 15.274], [2.836, 10.108, 15.55], [0.689, 10.177, 14.175], [1.793, 0.841, 19.092], [7.606, 4.648, 15.657], [3.139, 6.281, 17.497], [3.751, 1.024, 17.385], [1.812, 2.927, 13.818], [5.516, 6.011, 15.404], [2.989, 4.65, 14.9], [7.25, 8.254, 15.19], [1.825, 7.552, 18.236], [0.269, 8.782, 17.665], [5.976, 4.786, 12.99], [4.05, 2.71, 13.451], [1.576, 1.729, 15.768]]}, "run_times": ["melt and quench of 2 cells with the learned potential PET-MAD, 64 runs (163 atoms): 3,437 to 7,328 s each on 4 vCPUs (AMD EPYC).", "r²SCAN relaxation, 128 runs (163 atoms): 124 to 927 s each on 16 vCPUs (AMD EPYC, Intel Xeon).", "HSE06 single point, 4 runs (163 atoms): 582 to 1,084 s each on 16 vCPUs (AMD EPYC, Intel Xeon)."]}